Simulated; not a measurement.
{"formula": "Cu[B(OH)4]Cl", "space_group": "P4/n", "property": "surface energy and band edges", "of": {"face": "(1 0 2)", "termination": "Cl (out of Cu2O2H2Cl2), with H (out of OH) at 0.18 Å, O (out of BO) at 0.59 Å, half a plane of H at 0.98 Å, half a plane of H at 1.39 Å, O at 1.55 Å, B (out of BO) at 1.84 Å, O (out of OH) at 2.21 Å, Cu2O2H2Cl (out of Cu2O2H2Cl2) at 2.50 Å and OH at 2.75 Å beneath it as cut"}, "method": {"name": "r²SCAN on a slab, with HSE06 for the band edges that are marked so", "program": "dft", "known_error": "Magnets with a gap are untested, and on ten faces of other crystals ionisation energies were on average 0.8 eV too low in r²SCAN and 0.4 eV off in HSE06, and up to 1.7 and 1.1 too low."}, "notes": ["The slab was started in the crystal's magnetic order, and no other was tried at the face.", "The band edges are the crystal's own, and leave out the face's states in the gap.", "The moments are sizes, for each element's outermost atoms, however deep those lie. Each is within a sphere whose radius is about 0.4 of its atom's shortest bond, so a change in that bond at the face changes the value by that alone.", "The cut isn't flat, but goes round some atoms.", "The slab's atoms weren't shaken in DFT, so any distortion that orders the orbitals at the face may have been missed. In our tests with a U on six faces whose ions have a choice of orbitals, shaking lowered two surface energies, by 12 and 23%.", "The slab is bare and stoichiometric. A learned potential (PET-OMat) chose its cut and starting positions, from which r²SCAN relaxed it, with its middle held. A reconstruction may have been missed.", "The remaining notes are on the crystal's structure and ground state.", "r²SCAN can choose the wrong magnetic order, or give one to a crystal that really has none."], "caution": "The crystal's structure or ground state is in some doubt; see the notes after the results.", "structure": {"origin_choice": 2, "cell": {"a": 6.131, "c": 5.672}, "sites": [["Cu", "2c", 0.25, 0.25, 0.1275], ["H", "8g", 0.0651, 0.5941, 0.245], ["B", "2a", 0.25, 0.75, 0], ["O", "8g", 0.0632, 0.8056, 0.8496], ["Cl", "2c", 0.25, 0.25, 0.6426]], "relaxed_in": "r²SCAN", "starting_structure": "a measured one from the Crystallography Open Database", "slab": {"atoms": 264, "thickness_A": 15.4, "surface_cell": {"a": 12.26, "b": 14.84, "gamma": 114.4}}}, "values": {"surface_energy_J_per_m2": 0.3, "ionisation_energy_eV": 7.45, "electron_affinity_eV": 5.96, "ionisation_energy_hse06_eV": 8.75, "electron_affinity_hse06_eV": 4.72, "gap_at_face_eV": 1.08, "filled_surface_states_above_valence_top_eV": 0.41, "tensile_surface_stress_averaged_over_directions_N_per_m": 0.1, "outer_atoms_move_out_from_slab_middle_A": {"Cl": -0.55}, "moment_within_spheres_of_topmost_atoms_μB": {"Cu": 0.69}, "their_moment_within_spheres_in_the_crystal_μB": {"Cu": 0.73}}, "ground_state": {"method": "r²SCAN", "program": "dft", "energy_above_hull_meV_per_atom": 3, "magnetic_order": "antiferromagnetic"}, "notes_on_the_results": {"notes": ["The cut breaks 4.8 Cu–Cl (2.92 Å) and 2.4 Cu–O (1.95 Å) bonds per nm², besides 2.4 H–Cl (2.25 Å) contacts, for the two new faces together.", "Another cut of this face gives 0.3 J/m².", "The remaining notes are on the crystal's structure and ground state.", "Without a U, the gap in r²SCAN of a compound with moments on an open d shell can be several times too narrow."]}, "run_times": {"this_property": ["The learned potential PET-OMat, first guess at the structure, which DFT may not use (44 atoms): 14 s on 4 vCPUs (AMD EPYC).", "The learned potential PET-OMat, screening and relaxations of candidate slabs, 4 runs: from 7 s (at most 96 atoms) to 21 min (at most 200 atoms, 6 faces) on 16 vCPUs (AMD EPYC), summing to 42 min.", "r²SCAN relaxation in a fixed cell, 6 runs (4 k-points, spin-polarised, cell with vacuum): from 27 s (88 atoms, 4 steps) to 5.7 min (264 atoms, 7 steps) on 16 vCPUs (AMD EPYC), summing to 18 min.", "r²SCAN single point, 12 runs (spin-polarised): from 10 s (44 atoms, 45 k-points) to 4.3 min (264 atoms, 6 k-points, cell with vacuum) on 16 vCPUs (AMD EPYC), summing to 19 min.", "r²SCAN single point with band energies, 4 runs (spin-polarised): from 9 s (44 atoms, 16 k-points, bands at 1 k-point) to 9.4 min (264 atoms, 6 k-points, bands at 14 k-points, cell with vacuum) on 16 vCPUs (AMD EPYC), summing to 20 min.", "HSE06 single point with band energies (44 atoms, 16 k-points, bands at 1 k-point, spin-polarised): 43 s on 16 vCPUs (AMD EPYC).", "HSE06 single point, 3 runs (4 k-points, spin-polarised, cell with vacuum): from 2.8 min (88 atoms) to 22 min (176 atoms) on 16 vCPUs (AMD EPYC), summing to 46 min.", "Together these used 38 vCPU-hours.", "These runs were for 3 cuts of its faces together."]}}